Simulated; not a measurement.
{"formula": "La12Cu5Bi", "space_group": "Immm", "property": "orbital make-up of the electronic states", "method": {"name": "r²SCAN, with Löwdin's projections of the states", "program": "our DFT code", "known_error": "In our tests on 61 crystals, our DFT code and VASP agreed within 0.05 eV on a centre and 1 point on a share nine times in ten, but another choice of orbitals often changes a share by 10 to 60% of itself, and typically moves a centre by 0.1 eV, or by 0.3 for an early metal's d and 0.7 for a metal's p."}, "notes": ["Our DFT code projects the states on free atoms' orbitals, made orthogonal by Löwdin's method, and our own script averages over energy, so counts and shares are approximate.", "A shell's centre is the mean energy of the middle 80% of its filled states, over all its element's atoms, and its marks are the means around their 10% and 90% points. Its count includes its share of the bonds, so a formally empty shell has one too.", "Energies are from the Fermi level, and states are counted down to −12 eV, or −17 for La 5d, Bi 6s and Bi 6p. A shell may have gaps between its marks, so its centre is a mean and needn't be a level. Weight in a distant band can pull a mark far out, and the centre too.", "Densities of states are of both spins, and are converged to about 5%, except beside narrow peaks and in dips. Those at the Fermi level are averaged over about 0.1 eV, so beside a steep edge they take in its tail.", "The rest of the states lies in shells that aren't named, such as most elements' outer s, or in no orbital, as between the atoms. Most metals' empty p shells aren't projected on, so their neighbours' counts and shares take in part of that weight.", "The d shell of La is wide enough to take in part of the neighbours' states, so its weight in the filled states and at the Fermi level can be too high.", "The f shell of La is empty in the free atom, so its count is mixed in from other states, and its weight in the filled states and at the Fermi level depends much on the projection.", "These states are calculated without spin–orbit coupling, which would split Bi 6p."], "structure": {"cell": {"a": 9.36, "b": 10.269, "c": 11.299}, "sites": [["La", "8l", 0, 0.1913, 0.2097], ["La", "8m", 0.3055, 0, 0.3202], ["La", "8n", 0.2895, 0.18, 0], ["Cu", "2a", 0, 0, 0], ["Cu", "4g", 0, 0.3657, 0], ["Cu", "4j", 0.5, 0, 0.1145], ["Bi", "2c", 0.5, 0.5, 0]], "relaxed_in": "r²SCAN", "starting_structure": "a calculated one from the Alexandria database"}, "values": {"filled_shells": {"La 5d": {"electrons_per_atom": 2.3, "centre_eV": -1.33, "lower_mark_eV": -3.5, "upper_mark_eV": -0.2}, "La 4f": {"electrons_per_atom": 0.1, "centre_eV": -1.2, "lower_mark_eV": -3.4, "upper_mark_eV": -0.1}, "Cu 3d": {"electrons_per_atom": 9.6, "centre_eV": -3.31, "lower_mark_eV": -3.7, "upper_mark_eV": -2.9}, "Bi 6s": {"electrons_per_atom": 1.7, "centre_eV": -11.0, "lower_mark_eV": -11.0, "upper_mark_eV": -10.5}, "Bi 6p": {"electrons_per_atom": 3.7, "centre_eV": -2.62, "lower_mark_eV": -3.3, "upper_mark_eV": -1.4}}, "states_at_the_fermi_level_per_eV_per_atom": 0.9, "mean_states_per_eV_per_atom_in_ranges_from_the_fermi_level": {"−1.5 to 0 eV": 0.94, "−0.3 to 0 eV": 0.97, "0 to 0.3 eV": 1.17, "0 to 1.5 eV": 1.51}, "shares_at_the_fermi_level_percent": {"La 5d": 72, "La 4f": 7, "Cu 3d": 3, "Bi 6p": 1, "the rest": 16}, "states_at_the_fermi_level_per_eV_per_atom_of_its_element": {"La 5d": 0.98, "La 4f": 0.096, "Cu 3d": 0.11, "Bi 6s": 0.026, "Bi 6p": 0.2}}, "ground_state": {"method": "r²SCAN", "program": "our DFT code", "energy_above_hull_meV_per_atom": 48, "magnetic_order": "none"}, "notes_on_the_results": {"notes": ["Within 1.5 eV of the Fermi level the density of states, per eV and atom and averaged over about 0.1 eV, is highest (2.23) at the upper end of that range. Within 1.5 eV of the Fermi level it is lowest (0.63) at the lower end of that range."]}, "run_times": {"this_property": ["Our DFT code, r²SCAN single point with density of states (18 atoms, 5×5×5 k-mesh, 10×10×10 k-mesh for the density of states): 3.3 min on 16 vCPUs (Intel Xeon)."]}}